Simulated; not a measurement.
{"formula": "Ba3F8", "space_group": "Cm", "property": "band gap and magnetic moments under pressure", "method": {"name": "r²SCAN, from cells of slightly less and more volume with the shape and atoms relaxed, at 0 K", "program": "dft", "known_error": "In our tests of r²SCAN on nine mostly stiff crystals without moments, the gap's dE/d ln V was on average 1.0 eV from the measured one and its dE/dP 7 meV per GPa, though a soft crystal's error per GPa can be many times that, and those tests say nothing of a magnet's slopes."}, "notes": ["The remaining notes are on the crystal's structure and ground state.", "Where the moments lie on non-metals, the gap in r²SCAN can be far narrower than a hybrid functional's.", "r²SCAN can choose the wrong magnetic order, or give one to a crystal that really has none."], "caution": "Some of these results are doubtful; see the notes after them.", "values": {"gap_slope_with_pressure_meV_per_GPa": -19.0, "gap_slope_with_log_volume_eV": 0.59, "least_direct_gap_slope_with_log_volume_eV": 0.5, "log_moment_slope_with_log_volume": 0.02, "hydrostatic_bulk_modulus_GPa": 30.9}, "structure": {"cell": {"a": 7.738, "b": 11.626, "c": 4.328, "beta": 94.58}, "sites": [["Ba", "2a", 0, 0, 0], ["Ba", "4b", 0.0308, 0.3181, 0.4941], ["F", "2a", 0.4301, 0, 0.1047], ["F", "2a", 0.6386, 0, 0.8808], ["F", "4b", 0.1124, 0.2192, 0.0089], ["F", "4b", 0.2144, 0.0832, 0.5301], ["F", "4b", 0.3554, 0.3732, 0.4862]], "relaxed_in": "r²SCAN", "starting_structure": "a calculated one from the Alexandria database"}, "ground_state": {"method": "r²SCAN", "program": "dft", "energy_above_hull_meV_per_atom": 74, "band_gap_eV": 1.5, "magnetic_order": "ferromagnetic", "kind_of_order_is_decided_in_this_method": false}, "notes_on_the_results": {"notes": ["With 2% less and more volume (steps of 0.02 in ln V), and the shape and atoms relaxed, in the same magnetic order, the pressure changes by +0.63 and −0.61 GPa, which is a bulk modulus of 30.9 GPa. Each 1% of volume changes a by 0.58%, b by −0.03% and c by 0.42%, and the angles too.", "The r²SCAN gap changes by −12 meV when squeezed and by +11 meV when stretched, so dE/d ln V is 0.59 eV and dE/dP is −19.0 meV per GPa.", "The least direct gap changes by −9 meV when squeezed and by +11 meV when stretched, so its dE/d ln V is 0.50 eV and its dE/dP is −16.2 meV per GPa.", "The integral of the spin density's size, which is 0.20 μB per atom, changes by −0.04% when squeezed and by +0.04% when stretched, so d ln m/d ln V is 0.02. The net moment doesn't change.", "A small strain leads to a lower energy, so the structure may be unstable, and these results are for it with its symmetry kept.", "A slope of under 1 eV in the volume is within the method's error, so even its sign is unsure.", "The remaining notes are on the crystal's structure and ground state.", "The magnetic order is undecided, since the lowest states are too close to rank with confidence."]}, "run_times": {"this_property": ["r²SCAN relaxation in a fixed cell, 9 runs (11 atoms, 200 k-points, spin-polarised): from 19 s to 37 s (both of those: 4 steps) on 16 vCPUs (AMD EPYC), summing to 4.7 min.", "r²SCAN single point with band energies, 3 runs (11 atoms, 200 k-points, spin-polarised): from 16 s (bands at 36 k-points) to 21 s (bands at 67 k-points) on 16 vCPUs (AMD EPYC), summing to 56 s.", "Together these used 90 vCPU-minutes."]}}